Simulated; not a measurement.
{"formula": "CsTlMoBr6", "space_group": "P-31c", "property": "Bader charges", "method": {"name": "r²SCAN+U+rVV10 (U = 2.7 eV on Mo), with Bader's analysis of the density", "program": "our DFT code", "known_error": "In our tests on over 100 crystals, our DFT code's and VASP's mean charges of an element differed by 0.01 e in the median, and by about 0.3 e at most, in perchlorates, where our DFT code's match a calculation with all the electrons."}, "notes": ["A Bader charge is not an oxidation state: in a salt it's usually smaller, and in an alloy it also counts how the atoms share the space.", "Our own script averages the atoms' charges, and gives any maximum of the density on a bond between two like atoms of a non-metal or metalloid to those atoms.", "The values leave out spin–orbit coupling.", "The remaining notes are on the crystal's structure and ground state.", "r²SCAN+U+rVV10 can choose the wrong magnetic order, or give one to a crystal that really has none."], "caution": "The crystal's structure or ground state is in some doubt; see the notes after the results.", "structure": {"cell": {"a": 7.277, "c": 15.641}, "sites": [["Cs", "2b", 0, 0, 0], ["Tl", "2c", "1/3", "2/3", 0.25], ["Mo", "2d", "2/3", "1/3", 0.25], ["Br", "12i", 0.0387, 0.3799, 0.6523]], "relaxed_in": "r²SCAN+U+rVV10 (U = 2.7 eV on Mo)", "starting_structure": "a calculated one from the Alexandria database"}, "values": {"mean_charges_e": {"Cs": 0.88, "Tl": 0.87, "Mo": 1.58, "Br": -0.55}, "mean_basin_volumes_Å3": {"Cs": 39.7, "Tl": 25.4, "Mo": 15.1, "Br": 39.3}}, "ground_state": {"method": "r²SCAN+U+rVV10", "program": "our DFT code", "energy_above_hull_meV_per_atom": 88, "magnetic_order": "ferromagnetic", "kind_of_order_is_decided_in_this_method": false}, "notes_on_the_results": {"notes": ["The basins leave out 12% of the cell, where the density is under 0.001 electrons per bohr³.", "The remaining notes are on the crystal's structure and ground state.", "The magnetic order is undecided, since the lowest states are too close to rank with confidence.", "The gap depends on the order: in r²SCAN+U+rVV10 and on the same k-points, another state, with opposed spins and no net moment, has a gap that is 0.07 eV wider.", "The gap in r²SCAN+U+rVV10 may be too narrow, but a U on Mo or W can also open a gap in a crystal that is really a metal."]}, "run_times": {"this_property": ["Our DFT code, r²SCAN+U+rVV10 single point with Bader charges (18 atoms, 75 k-points, spin-polarised): 47 s on 16 vCPUs (Intel Xeon)."]}}